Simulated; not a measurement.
{"property": "hyperfine couplings of a paramagnetic defect, as ESR and ENDOR would see them", "host": "4H-SiC", "formula": "SiC", "defect": "B on a site of Si next to B on a site of Si", "symbol": "B_Si–B_Si", "charge": -1, "spin_S": "1/2", "lies_on": "the hexagonal site of Si and the hexagonal site of Si", "method": "Every coupling is calculated by DFT, and not measured, in the plane-wave PAW program VASP 6.6.1 (a patched build), with the tensors as in Szász, Hornos, Marsman and Gali (Phys. Rev. B 88, 075202). Each is under its method's name: the screened hybrid HSE06; DD-PBE0, an unscreened hybrid with a share of 1/ε∞ = 0.151 of exact exchange (with ε∞ from r²SCAN in our DFT code); the meta-GGA r²SCAN; or the GGA PBEsol. With less exact exchange a trapped carrier tends to spread further. The cell has 160 sites, on r²SCAN's lattice from our DFT code, with the Γ point alone, a cutoff of 400 eV and the PAW files B, C and Si_GW. The starting structure and the spin came from an earlier search over sites, shapes and spins, in r²SCAN and HSE06 in our DFT code. HSE06 relaxed it at that spin, aiming at forces under 0.05 eV/Å. Each method was then made self-consistent at that one structure and spin, from HSE06's orbitals. To show the one k-point's error, which is probably smaller in the hybrids, PBEsol was also run on a 2×2×2 Monkhorst–Pack mesh. The contact term includes VASP's perturbative term for the core's polarisation at B and C, which VASP finds with a GGA's potential in every method. It leaves out the frozen core's polarisation at Si. The calculation is scalar-relativistic, with no spin–orbit coupling, and so has no g shift and no orbital term. It has no vibrations either. Nuclear spins, moments and abundances are from EasySpin's table, after Stone (IAEA INDC(NDS)-0658 and 0650).", "lab_check": "For nuclei other than transition-metal guests' own, the method passed its check against 73 measured couplings of 45 centres: HSE06's median error in a coupling's size was 7%, with 65 within 30%. DD-PBE0's was 7%, r²SCAN's 10% and PBEsol's 19%. HSE06's median error in 16 measured quadrupole couplings' sizes was 8%, and 58 of 71 centres had the point group of their source's model. Signs weren't checked, and many of the measured values were read from abstracts or from others' tables. Another 8 measured centres have no finished calculation.", "known_error": "In tests in HSE06 on a few centres, the largest coupling of the atom with the most spin changed by up to 7% in a cell twice as large (5 centres, in SiC, AlN, Si₃N₄ and HfO₂), by up to 3% with a higher cutoff and finer grids (9 centres), and by under 1% when relaxed further (10). In the first two of those tests, weaker couplings changed by up to 11% and 6%. All of those were at the Γ point. For five more centres in smaller cells of InGaZnO₄, In₂O₃ and ZnO, three of them at a mean-value point, the higher cutoff and finer grids changed none by over 4%. In narrower gaps the spin reaches further, and the errors are larger: for Se⁺ in Si, in PBEsol, 512 sites on a mesh changed the nearest Si's coupling by about 20%, and a weaker one by over a factor of two. Each PAW file was tested on a few small radicals or free ions, against all-electron X2C in PySCF in the same functional, with the coupling's operator by our own code. Each isotope below has VASP's error in a for the worst test with s-like spin, and for the worst with pure p or d spin, whose a comes from polarisation alone, where there was such a test. Those errors are percentages of the all-electron HSE06 value, and a positive one lies on the side away from zero. With p or d spin, much of r²SCAN's and PBEsol's difference from HSE06 in a is this error in the core's treatment, so b and the atoms' spins compare the functionals more fairly. The field gradients weren't tested in that way. Quadrupole couplings of B, Zn, Ga, Ge and In may be somewhat off. Searching 61 defects again, with three times the random moves, found a lower state at 7 of their 183 stable charges (4%).", "definitions": "Couplings are for H = S·A·I, with the state's whole spin S, and include the sign of the isotope's magnetic moment. The isotropic part a is the contact term. The axial part b is half of the dipolar principal value of largest size, so an axial tensor has a + 2b along its axis and a − b across it. At g = 2, 28.0 MHz splits a line by 1 mT. Vzz is the electric field gradient's principal value of largest size, and η is |Vxx − Vyy|/|Vzz|. In the methods other than HSE06, b and Vzz are from the principal values whose axes lie nearest to HSE06's. An atom's spin is the net spin, in electrons, of all the space that is nearer to it than to any other atom, so a vacancy's is shared among its neighbours. The parts by angular momentum are those within its PAW sphere, which misses much of a diffuse orbital and can take in some of a neighbour's. Places are in Å from the defect's middle. They and the axes are in the Cartesian frame of the primitive cell below. A small v is a vacancy.", "structure_in_HSE06": {"in_words": "One B lies on a 4-fold site of Si, with 4 C at 1.67 to 1.79 Å. One B lies 0.36 Å from a 4-fold site of Si, with 3 C at 1.65 to 1.66 Å. Those two atoms are 3.39 Å apart.", "atoms_as_element_x_y_z_spin": ["B 0.78 -1.51 -0.06 0.00", "B -0.78 1.51 0.06 0.05", "C 0.63 2.01 -0.63 0.03", "C -2.20 2.01 -0.63 0.03", "C -0.78 1.22 1.69 0.03", "C -0.64 -0.87 -0.69 0.60", "C 2.19 -0.68 -0.65 0.01", "C 0.76 -1.50 1.71 0.01", "C 0.76 -3.20 -0.66 0.07"]}, "spin_on_all_atoms_by_element": {"HSE06": {"B": 0.04, "C": 0.89, "Si": 0.06}, "DD-PBE0": {"B": 0.04, "C": 0.89, "Si": 0.07}, "r²SCAN": {"B": 0.03, "C": 0.91, "Si": 0.06}, "PBEsol": {"B": 0.05, "C": 0.86, "Si": 0.09}, "PBEsol on the mesh": {"B": 0.06, "C": 0.85, "Si": 0.1}}, "isotopes": {"¹¹B": {"I": "3/2", "γ/2π_MHz/T": 13.663, "Q_barn": 0.04059, "natural_abundance_percent": 80.1, "tests_on_radicals": {"with s-like spin": {"all_electron_a_in_HSE06_MHz": 375, "VASP's_error_percent": {"HSE06": 1, "r²SCAN": 2, "PBEsol": 4}}, "with pure p spin": {"all_electron_a_in_HSE06_MHz": -22.0, "VASP's_error_percent": {"HSE06": 99, "r²SCAN": -81, "PBEsol": 5}}, "VASP's_error_in_b_in_HSE06_percent": 2}}, "¹³C": {"I": "1/2", "γ/2π_MHz/T": 10.708, "natural_abundance_percent": 1.07, "tests_on_radicals": {"with s-like spin": {"all_electron_a_in_HSE06_MHz": 288, "VASP's_error_percent": {"HSE06": 1, "r²SCAN": 9, "PBEsol": 5}}, "with pure p spin": {"all_electron_a_in_HSE06_MHz": 83.2, "VASP's_error_percent": {"HSE06": 5, "r²SCAN": 40, "PBEsol": 19}}, "VASP's_error_in_b_in_HSE06_percent": 3}}, "²⁹Si": {"I": "1/2", "γ/2π_MHz/T": -8.465, "natural_abundance_percent": 4.6832, "tests_on_radicals": {"with s-like spin": {"all_electron_a_in_HSE06_MHz": -416, "VASP's_error_percent": {"HSE06": 1, "r²SCAN": -5, "PBEsol": 2}}, "with pure p spin": {"all_electron_a_in_HSE06_MHz": -145, "VASP's_error_percent": {"HSE06": 3, "r²SCAN": -15, "PBEsol": 8}}, "VASP's_error_in_b_in_HSE06_percent": -1}}}, "about_the_shells": "No symmetry was imposed on the runs. The approximate point group has those of the crystal's operations that keep the nearby atoms within 0.07 Å (0.2 Å in a flexible network, if its bonds match), and the main spins and their couplings within 15%, in HSE06 or on a mesh if one was run. Spins and tensors are averaged over it, since the supercell and its k-point often have less symmetry than the defect. Where they split like nuclei by more than that, the group found is too low. A shell is the nuclei of one element that lie about as far from the defect's middle and whose principal values match within about 5% of the largest, by symmetry or by chance. Its values are their mean, and its place, neighbours and axis are those of one of them. Only the defect's own atoms, those with the most spin and the most strongly coupled are given, and none that lies nearly as close to the defect's image in the next cell. The values are for one frozen structure, whose spin can be gathered on fewer atoms than ESR finds. A real centre that hops or tunnels between like distortions shows their average, and one on another of the host's sites may differ.", "approximate_point_group": "C1", "shells": [{"nucleus": "¹¹B", "count": 1, "role": "the defect's own", "place_Å": "0.78 -1.51 -0.06", "from_the_nearest_atom_with_the_most_spin_Å": 1.67, "neighbours": "4 C at 1.67 to 1.79 Å", "spin_on_each_atom": {"HSE06": -0.004, "DD-PBE0": -0.002, "r²SCAN": -0.009, "PBEsol": 0.005, "PBEsol on the mesh": 0.004}, "spin_in_its_sphere_in_HSE06": {"s": -0.004, "p": -0.009}, "isotropic_a_MHz": {"HSE06": -20.1, "DD-PBE0": -18.1, "r²SCAN": -23.2, "PBEsol": -13.5, "PBEsol on the mesh": -13.5}, "core's_part_of_a_in_HSE06_MHz": 1.15, "axial_b_MHz": {"HSE06": 1.6, "DD-PBE0": 1.54, "r²SCAN": 1.54, "PBEsol": 1.41, "PBEsol on the mesh": 1.29}, "principal_values_in_HSE06_MHz": [-22.4, -21.0, -16.9], "axis_of_b_in_HSE06": "0.80 -0.52 0.30", "quadrupole_coupling_eQVzz/h_MHz": {"HSE06": -0.55, "DD-PBE0": -0.56, "r²SCAN": -0.58, "PBEsol": -0.6, "PBEsol on the mesh": -0.57}, "η_in_HSE06": 0.74}, {"nucleus": "¹¹B", "count": 1, "role": "the defect's own", "place_Å": "-0.78 1.51 0.06", "from_the_nearest_atom_with_the_most_spin_Å": 2.5, "neighbours": "3 C at 1.65 to 1.66 Å", "spin_on_each_atom": {"HSE06": 0.047, "DD-PBE0": 0.047, "r²SCAN": 0.039, "PBEsol": 0.047, "PBEsol on the mesh": 0.054}, "spin_in_its_sphere_in_HSE06": {"p": 0.012}, "isotropic_a_MHz": {"HSE06": -3.7, "DD-PBE0": -2.24, "r²SCAN": -4.59, "PBEsol": 2.06, "PBEsol on the mesh": 2.61}, "core's_part_of_a_in_HSE06_MHz": -1.96, "axial_b_MHz": {"HSE06": 3.18, "DD-PBE0": 3.18, "r²SCAN": 2.88, "PBEsol": 3.06, "PBEsol on the mesh": 3.51}, "principal_values_in_HSE06_MHz": [-6.89, -6.87, 2.67], "axis_of_b_in_HSE06": "-0.07 0.96 0.26", "quadrupole_coupling_eQVzz/h_MHz": {"HSE06": 3.84, "DD-PBE0": 3.72, "r²SCAN": 3.74, "PBEsol": 3.38, "PBEsol on the mesh": 3.4}, "η_in_HSE06": 0.03}, {"nucleus": "¹³C", "count": 1, "role": "the one with the most spin in HSE06", "place_Å": "-0.64 -0.87 -0.69", "neighbours": "1 B at 1.67 Å and 2 Si at 1.87 Å", "spin_on_each_atom": {"HSE06": 0.596, "DD-PBE0": 0.567, "r²SCAN": 0.586, "PBEsol": 0.484, "PBEsol on the mesh": 0.492}, "spin_in_its_sphere_in_HSE06": {"s": 0.02, "p": 0.3}, "isotropic_a_MHz": {"HSE06": 69.4, "DD-PBE0": 62.0, "r²SCAN": 117, "PBEsol": 49.7, "PBEsol on the mesh": 51.3}, "core's_part_of_a_in_HSE06_MHz": -61.5, "axial_b_MHz": {"HSE06": 53.4, "DD-PBE0": 51.4, "r²SCAN": 54.2, "PBEsol": 43.6, "PBEsol on the mesh": 44.1}, "principal_values_in_HSE06_MHz": [176, 16.4, 15.8], "axis_of_b_in_HSE06": "0.00 0.95 0.32"}, {"nucleus": "¹³C", "count": 1, "place_Å": "0.76 -3.20 -0.66", "from_the_nearest_atom_with_the_most_spin_Å": 2.72, "neighbours": "1 B at 1.79 Å and 3 Si at 1.88 to 1.89 Å", "spin_on_each_atom": {"HSE06": 0.075, "DD-PBE0": 0.078, "r²SCAN": 0.079, "PBEsol": 0.084, "PBEsol on the mesh": 0.074}, "spin_in_its_sphere_in_HSE06": {"s": 0.007, "p": 0.043}, "isotropic_a_MHz": {"HSE06": 42.3, "DD-PBE0": 40.4, "r²SCAN": 48.1, "PBEsol": 36.7, "PBEsol on the mesh": 42.1}, "core's_part_of_a_in_HSE06_MHz": -7.99, "axial_b_MHz": {"HSE06": 7.73, "DD-PBE0": 8.08, "r²SCAN": 8.24, "PBEsol": 8.61, "PBEsol on the mesh": 7.24}, "principal_values_in_HSE06_MHz": [57.8, 34.7, 34.6], "axis_of_b_in_HSE06": "-0.24 0.96 0.17"}, {"nucleus": "²⁹Si", "count": 2, "place_Å": "-2.27 -1.51 -0.05", "from_the_nearest_atom_with_the_most_spin_Å": 1.87, "neighbours": "4 C at 1.87 to 1.90 Å", "spin_on_each_atom": {"HSE06": 0.011, "DD-PBE0": 0.011, "r²SCAN": 0.008, "PBEsol": 0.013, "PBEsol on the mesh": 0.013}, "spin_in_its_sphere_in_HSE06": {"s": -0.003, "p": -0.006, "d": 0.011}, "isotropic_a_MHz": {"HSE06": 27.9, "DD-PBE0": 25.1, "r²SCAN": 27.0, "PBEsol": 19.9, "PBEsol on the mesh": 19.7}, "axial_b_MHz": {"HSE06": 0.95, "DD-PBE0": 0.8, "r²SCAN": 0.84, "PBEsol": 0.41, "PBEsol on the mesh": 0.43}, "principal_values_in_HSE06_MHz": [29.8, 27.7, 26.2], "axis_of_b_in_HSE06": "0.27 0.94 0.20"}, {"nucleus": "¹³C", "count": 1, "place_Å": "-2.33 -3.30 -0.69", "from_the_nearest_atom_with_the_most_spin_Å": 2.96, "neighbours": "4 Si at 1.88 to 1.89 Å", "spin_on_each_atom": {"HSE06": 0.035, "DD-PBE0": 0.036, "r²SCAN": 0.037, "PBEsol": 0.038, "PBEsol on the mesh": 0.04}, "spin_in_its_sphere_in_HSE06": {"s": 0.003, "p": 0.02}, "isotropic_a_MHz": {"HSE06": 14.1, "DD-PBE0": 13.1, "r²SCAN": 16.1, "PBEsol": 11.0, "PBEsol on the mesh": 12.9}, "core's_part_of_a_in_HSE06_MHz": -3.92, "axial_b_MHz": {"HSE06": 3.87, "DD-PBE0": 3.96, "r²SCAN": 4.1, "PBEsol": 4.09, "PBEsol on the mesh": 4.19}, "principal_values_in_HSE06_MHz": [21.9, 10.4, 10.1], "axis_of_b_in_HSE06": "0.23 0.96 0.17"}, {"nucleus": "¹³C", "count": 1, "place_Å": "-0.77 -2.41 -3.21", "from_the_nearest_atom_with_the_most_spin_Å": 2.95, "neighbours": "4 Si at 1.88 to 1.89 Å", "spin_on_each_atom": {"HSE06": 0.032, "DD-PBE0": 0.033, "r²SCAN": 0.034, "PBEsol": 0.035, "PBEsol on the mesh": 0.037}, "spin_in_its_sphere_in_HSE06": {"s": 0.002, "p": 0.018}, "isotropic_a_MHz": {"HSE06": 12.6, "DD-PBE0": 11.5, "r²SCAN": 14.3, "PBEsol": 9.22, "PBEsol on the mesh": 10.9}, "core's_part_of_a_in_HSE06_MHz": -3.59, "axial_b_MHz": {"HSE06": 3.57, "DD-PBE0": 3.64, "r²SCAN": 3.77, "PBEsol": 3.72, "PBEsol on the mesh": 3.87}, "principal_values_in_HSE06_MHz": [19.7, 9.17, 8.84], "axis_of_b_in_HSE06": "-0.03 0.81 0.58"}, {"nucleus": "¹³C", "count": 1, "place_Å": "-0.78 1.22 1.69", "from_the_nearest_atom_with_the_most_spin_Å": 3.17, "neighbours": "1 B at 1.66 Å and 3 Si at 1.89 to 1.92 Å", "spin_on_each_atom": {"HSE06": 0.026, "DD-PBE0": 0.027, "r²SCAN": 0.028, "PBEsol": 0.03, "PBEsol on the mesh": 0.032}, "spin_in_its_sphere_in_HSE06": {"s": 0.002, "p": 0.015}, "isotropic_a_MHz": {"HSE06": 9.07, "DD-PBE0": 8.43, "r²SCAN": 11.7, "PBEsol": 7.12, "PBEsol on the mesh": 7.68}, "core's_part_of_a_in_HSE06_MHz": -2.88, "axial_b_MHz": {"HSE06": 3.05, "DD-PBE0": 3.13, "r²SCAN": 3.27, "PBEsol": 3.27, "PBEsol on the mesh": 3.43}, "principal_values_in_HSE06_MHz": [15.2, 6.32, 5.72], "axis_of_b_in_HSE06": "0.00 0.81 0.58"}], "agreement_between_methods": {"about": "Each is against HSE06. The overlap is 1 − Σ|s − s′|/Σ(|s| + |s′|) over all atoms, and is 1 where their spins are the same. The counts and the mean are over the shells above that have a principal value of 5 MHz or more in HSE06, and the mean is of the changes' sizes, in the principal value whose axis lies nearest to that of HSE06's largest.", "DD-PBE0": {"overlap_of_the_atoms'_spins": 0.97, "shells_with_the_same_sign_of_a": "8 of 8", "same_strongest_shell": true, "mean_change_in_the_largest_principal_value_percent": 8}, "r²SCAN": {"overlap_of_the_atoms'_spins": 0.97, "shells_with_the_same_sign_of_a": "8 of 8", "same_strongest_shell": true, "mean_change_in_the_largest_principal_value_percent": 13}, "PBEsol": {"overlap_of_the_atoms'_spins": 0.89, "shells_with_the_same_sign_of_a": "7 of 8", "same_strongest_shell": true, "mean_change_in_the_largest_principal_value_percent": 26}}, "host_crystal": {"space_group": "P6_3mc", "primitive_cell_Å": ["3.0779 0.0000 0.0000", "-1.5390 2.6655 0.0000", "0.0000 0.0000 10.0772"], "supercell_matrix": [[0, 4, 0], [2, -1, -1], [-5, -2, 0]], "nearest_image_Å": 12.3}, "run_times": ["a rough start in PBEsol or PBEsol+U, an HSE06 relaxation, and the couplings in HSE06 and then in the three other methods, and in PBEsol on a mesh, in VASP (160 atoms): 2,663 s on 16 vCPUs (AMD EPYC)."]}